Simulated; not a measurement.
{"material": "amorphous InGaZnO₄", "defect": "Sr in place of Zn", "method": "These results are calculated by density functional theory, in the hybrid HSE06 unless a key names another functional. The film is modelled by 6 periodic cells, with no surface, which were chosen from 8 for a low energy and a wide gap. First the learned potential PET-MAD-S 1.6 quenched them from the melt at about 60 K/ps, with springs to keep hot anions from pairing. r²SCAN then aged each by keeping whichever of over 100 local disturbances lowered it, and r²SCAN+rVV10 relaxed it to zero stress. Plain r²SCAN then relaxed its atoms once more. Each site is a random Zn atom of a cell. The film only relaxes about the defect, and isn't melted or annealed with it, so an impurity that was there during growth may be bonded otherwise. Our plane-wave PAW DFT code relaxed each charge at fixed volume and spin, first in r²SCAN (500 eV) from distorted starts and from the neighbouring charges' structures, and then in HSE06 (450 eV) from the best of those, at the k-point (¼, ¼, ¼), with Γ too for the band edges. Spin–orbit coupling and zero-point motion are left out. Charged cells have Kumagai and Oba's correction, and vertical levels that of Gake et al., both in our own code, with the film's dielectric constants from perturbation theory in r²SCAN, at Γ in one to three of its cells.", "known_error": "In our tests, mostly on vacancies, H and main-group guests in oxides and nitrides, a site's thermodynamic level in HSE06 moved by 0.05 eV in VASP at the same structures (root mean square), by 0.2 in a cell four times as large, and by 0.2 with 60% more starts, which moved a mean of six sites by 0.1. Most hardly moved, and a few by 1 eV or more. Those starts moved HSE06's vertical levels by 0.4 eV, and formation energies in both HSE06 and r²SCAN by 0.2, apart from two sites in Si₃N₄. Where we compared them, HSE06's gaps of such cells lay from about 1.5 eV under measured ones (SiO₂ and AlN) to about 1 over (Nb₂O₅), so whether a level near an edge is in a real film's gap isn't settled.", "check_against_measurements": "In HSE06, eleven vertical levels in amorphous oxides were 0.9 eV from measured absorption, photoemission and detrapping energies (root mean square), which misses our bar of 0.6, though an absorption also has the attraction that these leave out. The error in a change was 1.2 eV, against 2.1 for predicting none. HSE06's thermodynamic levels in two silicate glasses failed against redox potentials in melts: under 80% of pairs were in order, and changes were worse than predicting none. A melt compensates each charge and these cells don't, and the errors follow the defect's charge, by about 1 eV for each unit.", "definitions": "A level is the Fermi level at which two relaxed charges are equal in energy, whatever barrier lies between them. A vertical level keeps the atoms of its first charge, and has no attraction between electron and hole. Each method's edges are its own highest filled and lowest empty levels of the same cell with nothing added. They can be tail states, and they and the film's own traps can lie on the miscoordinated atoms that a fast quench leaves. U is the level at which a charge gains an electron less that at which it loses one. It is given only at sites where every carrier is on or beside the defect, and the spin on the Sr changes in both steps with no bond between anions made or broken, so its mean needn't be the difference of the mean levels. A carrier counts as spread if under about half of it lies in a sphere of 15 atoms' volume. So small a cell can't hold a shallow, hydrogen-like state. A state with no unpaired electron is spin-restricted. Each method has its own state of each charge, which is the lowest that it found, except that one with a spread carrier has to be 0.7 eV lower to count, and one with a carrier trapped elsewhere 0.5 eV. Charges that weren't tried can be lower, as the film itself can trap further carriers. A bond is any contact within 0.45 Å of the covalent radii's sum that no third atom bridges at over 80°. Formation energies have the Fermi level at the method's own valence edge, and exchange atoms with fcc Sr and hcp Zn. They leave out what the glass itself gained, where undoing the defect shows a gain. If the Sr held all the change, its formal valence would be the charge plus 2. An atom's spin or share is that in its Voronoi cell.", "charges_tried": ["+1", "0", "−1"], "site": "2 of 6", "place_angstrom": [10.04, 3.86, 6.28], "bonds_of_the_Zn_that_was_there_in_r2scan": "O at 1.90, O at 1.93, O at 1.96, O at 2.04 Å", "the_host_cells_atoms_by_number_of_bonds_in_r2scan": {"Ga": {"4": 6, "5": 8, "6": 1}, "In": {"5": 10, "6": 5}, "O": {"3": 24, "4": 36}, "Zn": {"4": 9, "5": 6}}, "structure_before_relaxing_made_from_the_r2scan_host": {"lattice_angstrom": [[10.762, 0.066, 0.097], [0.063, 10.805, 0.177], [0.095, 0.18, 10.939]], "positions_angstrom": {"Ga1": [2.59, 1.94, 9.95], "Ga2": [9.46, 5.18, 1.3], "Ga3": [8.39, 5.13, 3.94], "Ga4": [1.26, 4.55, 8.1], "Ga5": [6.29, 9.72, 11.12], "Ga6": [4.01, 0.73, 1.12], "Ga7": [6.74, 2.55, 2.58], "Ga8": [10.68, 6.8, 5.81], "Ga9": [8.2, 8.57, 4.91], "Ga10": [0.87, 7.82, 10.65], "Ga11": [3.27, 10.95, 4.59], "Ga12": [10.82, 9.31, 8.26], "Ga13": [5.03, 8.96, 6.16], "Ga14": [10.84, 10.17, 5.41], "Ga15": [7.65, 3.0, 7.92], "In16": [9.28, 6.02, 9.02], "In17": [0.11, 2.49, 3.29], "In18": [4.53, 4.32, 8.61], "In19": [1.58, 4.73, 0.12], "In20": [3.79, 6.86, 1.08], "In21": [5.02, 1.25, 7.4], "In22": [2.47, 7.81, 7.76], "In23": [6.45, 4.66, 0.59], "In24": [7.12, 6.26, 6.6], "In25": [5.58, 7.35, 9.18], "In26": [9.94, 1.98, 0.24], "In27": [10.5, 1.49, 8.12], "In28": [7.66, 9.73, 8.04], "In29": [9.11, 10.71, 2.88], "In30": [1.54, -0.77, 1.87], "O31": [0.79, 1.58, 9.8], "O32": [6.65, 2.2, 6.33], "O33": [8.01, 4.81, 7.81], "O34": [10.56, 5.55, 7.14], "O35": [3.7, 5.92, 4.23], "O36": [1.93, 3.27, 3.97], "O37": [2.5, 5.78, 7.56], "O38": [8.74, 2.41, 9.47], "O39": [5.19, 3.3, 3.35], "O40": [0.21, 6.23, 1.0], "O41": [3.24, 0.99, 2.78], "O42": [0.17, 4.73, 9.59], "O43": [0.91, 6.65, 4.17], "O44": [9.47, 10.35, 9.03], "O45": [1.7, 10.01, 4.28], "O46": [2.45, 6.85, 10.43], "O47": [6.78, 5.02, 4.88], "O48": [5.78, 6.3, 1.88], "O49": [5.98, 2.78, 8.81], "O50": [10.55, 3.63, 1.44], "O51": [3.52, 1.16, 5.84], "O52": [9.92, 0.97, 4.46], "O53": [4.34, 8.73, 8.19], "O54": [4.11, 3.74, 6.53], "O55": [4.89, 8.53, 10.82], "O56": [5.25, 6.01, 7.52], "O57": [10.02, 9.07, 4.0], "O58": [6.51, 7.97, 5.59], "O59": [0.98, 3.03, 7.03], "O60": [4.65, 9.75, 4.46], "O61": [8.87, 6.41, 2.65], "O62": [7.66, 8.47, 0.38], "O63": [3.41, 2.37, 0.53], "O64": [7.3, 1.08, 3.52], "O65": [8.87, 6.82, 5.34], "O66": [8.54, 0.46, 0.73], "O67": [9.07, 2.29, 6.86], "O68": [7.85, 4.05, 2.41], "O69": [2.81, 10.54, 0.41], "O70": [7.53, 7.61, 8.38], "O71": [5.66, 10.69, 1.51], "O72": [9.84, 4.11, 4.41], "O73": [6.04, 10.35, 6.89], "O74": [6.3, 2.59, 0.79], "O75": [10.92, 0.94, 1.97], "O76": [0.5, 8.24, 6.59], "O77": [1.64, 9.1, 9.21], "O78": [10.29, 7.79, 9.43], "O79": [2.63, 3.78, 9.35], "O80": [3.59, 0.92, 8.82], "O81": [8.37, 5.52, 10.86], "O82": [0.57, 10.71, 7.01], "O83": [2.87, 4.91, 1.76], "O84": [3.44, 7.96, 5.93], "O85": [5.09, 5.59, 10.27], "O86": [6.61, 10.75, 9.64], "O87": [8.71, 9.92, 6.14], "O88": [10.83, 8.96, 1.07], "O89": [7.55, 9.1, 3.23], "O90": [2.63, 8.15, 2.28], "Zn91": [9.31, 9.74, 10.92], "Zn92": [3.38, 3.04, 2.48], "Zn93": [2.5, 2.79, 5.85], "Zn94": [7.36, 7.53, 2.01], "Zn95": [2.01, 5.19, 3.55], "Zn96": [7.1, 1.61, 10.35], "Zn97": [2.75, 7.88, 4.16], "Zn98": [6.07, 10.35, 3.41], "Zn99": [5.56, 3.35, 5.28], "Zn100": [5.35, 5.39, 3.52], "Zn101": [10.63, 7.55, 2.73], "Zn102": [8.13, 1.13, 5.47], "Zn103": [3.49, 9.87, 9.66], "Zn104": [3.84, 5.79, 6.11], "Sr105": [10.04, 3.86, 6.28]}}, "gap_in_hse06_ev": 2.61, "gap_in_r2scan_ev": 1.39, "levels": [{"charges": "+1/0", "above_valence_edge_in_hse06_ev": 0.67, "below_conduction_edge_in_hse06_ev": 1.94, "above_valence_edge_in_r2scan_ev": 0.13, "notes_on_hse06": ["Here a carrier lies mainly on the film's atoms beyond the defect's first neighbours at charge +1, in a trap that the film has anyway or that the defect made."]}, {"charges": "0/−1", "above_valence_edge_in_hse06_ev": null, "below_conduction_edge_in_hse06_ev": null, "notes_on_hse06": ["Here there is no value, as a carrier is spread over the cell at charge −1."]}], "states_in_hse06": [{"charge": "+1", "unpaired_electrons": 1, "carriers": "some trapped elsewhere in the film", "lowest_of_the_charges_tried_at_fermi_levels": "below 0.67 eV", "formation_energy_in_r2scan_ev": -2.18, "correction_included_in_hse06_ev": 0.23, "bonds_of_the_added_Sr": "O at 2.32, O at 2.42, O at 2.47, O at 2.53, O at 2.55, O at 2.62, O at 2.67 Å", "atoms_with_most_spin": [{"atom": "O35", "spin": 0.43, "from_the_added_atom_angstrom": 5.9, "bonds": "Zn at 1.92, Zn at 1.94, Zn at 2.07, Zn at 2.21 Å"}, {"atom": "O84", "spin": 0.41, "from_the_added_atom_angstrom": 6.4, "bonds": "Zn at 1.95, Zn at 2.02, Ga at 2.03, In at 2.23 Å"}], "other_minima": [{"uncorrected_energy_over_this_in_hse06_ev": 0.46, "unpaired_electrons": 1}, {"uncorrected_energy_over_this_in_hse06_ev": 0.59, "unpaired_electrons": 1}], "unpaired_electrons_tried_in_either_method": [1], "starts": {"HSE06": 3, "r²SCAN": 19}, "largest_force_ev_per_angstrom": 0.009, "relaxed_positions_of_atoms_that_moved_over_0.15_angstrom": {"Ga1": [2.42, 1.85, 10.18], "Ga2": [9.6, 5.3, 1.22], "Ga3": [8.28, 5.01, 3.67], "Ga6": [4.11, 1.05, 1.24], "Ga7": [6.41, 2.51, 2.7], "Ga12": [10.88, 9.11, 8.29], "Ga14": [10.82, 10.47, 5.26], "Ga15": [7.49, 3.09, 8.32], "In17": [0.06, 2.55, 3.14], "In18": [4.36, 4.38, 8.55], "In19": [1.72, 4.53, 0.23], "In21": [4.86, 1.09, 7.61], "In22": [2.57, 7.64, 7.92], "In23": [6.56, 4.54, 0.45], "In26": [9.64, 2.43, -0.3], "In27": [10.94, 1.25, 8.08], "In29": [8.97, 10.78, 2.71], "O31": [0.65, 1.46, 9.94], "O32": [7.25, 2.49, 6.37], "O35": [3.68, 6.09, 4.22], "O37": [2.6, 5.61, 7.69], "O38": [7.72, 3.24, 10.28], "O39": [5.15, 3.47, 3.64], "O40": [0.39, 6.2, 1.12], "O41": [3.74, 1.21, 3.02], "O42": [0.1, 4.54, 9.67], "O44": [9.56, 10.22, 8.98], "O45": [1.76, 10.14, 4.24], "O47": [6.88, 5.14, 4.84], "O49": [5.68, 2.74, 8.59], "O50": [10.43, 3.61, 1.33], "O51": [3.48, 1.15, 5.99], "O52": [9.91, 1.32, 4.76], "O53": [4.39, 8.73, 8.03], "O55": [4.8, 8.52, 10.67], "O57": [10.0, 9.28, 3.99], "O59": [1.05, 2.9, 7.08], "O63": [2.76, 2.52, 0.85], "O65": [8.98, 7.02, 5.51], "O66": [8.57, 0.65, 0.56], "O67": [9.18, 2.27, 8.43], "O68": [7.56, 3.92, 2.27], "O69": [2.87, 10.77, 0.59], "O71": [5.56, 10.56, 1.47], "O72": [9.84, 4.25, 4.08], "O73": [6.1, 10.51, 6.84], "O74": [5.59, 2.36, 1.04], "O75": [10.81, 0.83, 2.19], "O76": [0.78, 7.99, 6.83], "O78": [10.37, 7.66, 9.5], "O80": [3.36, 0.85, 8.94], "O81": [8.4, 5.82, 10.93], "O82": [0.65, 10.49, 6.92], "O83": [2.94, 5.04, 1.9], "O84": [3.51, 7.73, 5.9], "Zn92": [3.37, 3.18, 2.72], "Zn95": [1.89, 5.31, 3.55], "Zn96": [6.91, 1.5, 10.73], "Zn97": [2.68, 8.07, 4.17], "Zn98": [5.95, 10.16, 3.33], "Zn99": [5.8, 3.42, 5.53], "Zn102": [7.87, 0.94, 5.4], "Zn103": [3.4, 9.85, 9.86], "Sr105": [9.58, 3.51, 6.26]}}, {"charge": "0", "unpaired_electrons": 0, "lowest_of_the_charges_tried_at_fermi_levels": "above 0.67 eV", "formation_energy_in_r2scan_ev": -2.05, "bonds_of_the_added_Sr": "O at 2.31, O at 2.44, O at 2.49, O at 2.52, O at 2.54, O at 2.65, O at 2.73 Å", "unpaired_electrons_tried_in_either_method": [0], "starts": {"HSE06": 1, "r²SCAN": 8}, "largest_force_ev_per_angstrom": 0.029, "relaxed_positions_of_atoms_that_moved_over_0.15_angstrom": {"Ga1": [2.42, 1.85, 10.13], "Ga2": [9.59, 5.31, 1.2], "Ga3": [8.28, 5.0, 3.66], "Ga6": [4.11, 1.06, 1.18], "Ga7": [6.41, 2.5, 2.7], "Ga12": [10.83, 9.1, 8.28], "Ga14": [10.85, 10.46, 5.23], "Ga15": [7.46, 3.08, 8.33], "In17": [0.09, 2.55, 3.1], "In18": [4.33, 4.41, 8.52], "In19": [1.69, 4.56, 0.16], "In21": [4.83, 1.16, 7.56], "In23": [6.54, 4.52, 0.45], "In26": [9.64, 2.43, -0.3], "In27": [10.93, 1.25, 8.07], "In29": [9.03, 10.85, 2.81], "O31": [0.64, 1.47, 9.93], "O32": [7.18, 2.47, 6.38], "O37": [2.56, 5.67, 7.65], "O38": [7.72, 3.22, 10.28], "O39": [5.14, 3.43, 3.64], "O40": [0.38, 6.21, 1.08], "O41": [3.72, 1.2, 2.95], "O42": [0.08, 4.55, 9.63], "O44": [9.54, 10.22, 9.0], "O45": [1.75, 10.21, 4.2], "O47": [6.87, 5.13, 4.83], "O49": [5.65, 2.76, 8.62], "O50": [10.43, 3.63, 1.3], "O52": [9.87, 1.26, 4.62], "O57": [10.01, 9.27, 4.0], "O63": [2.81, 2.49, 0.77], "O64": [7.16, 1.02, 3.5], "O65": [8.94, 7.0, 5.48], "O66": [8.58, 0.66, 0.62], "O67": [9.16, 2.26, 8.41], "O68": [7.57, 3.9, 2.27], "O69": [2.91, 10.72, 0.54], "O72": [9.83, 4.22, 4.07], "O73": [6.08, 10.56, 6.82], "O74": [5.6, 2.4, 1.03], "O75": [10.87, 0.85, 2.11], "O76": [0.68, 8.0, 6.8], "O78": [10.36, 7.65, 9.48], "O80": [3.33, 0.85, 8.87], "O81": [8.38, 5.8, 10.91], "O82": [0.61, 10.5, 6.9], "Zn92": [3.37, 3.17, 2.67], "Zn96": [6.92, 1.47, 10.78], "Zn98": [5.98, 10.16, 3.27], "Zn99": [5.76, 3.46, 5.53], "Zn102": [7.6, 0.83, 5.47], "Sr105": [9.52, 3.44, 6.22]}}, {"charge": "−1", "unpaired_electrons": 1, "carriers": "some spread over the cell", "bonds_of_the_added_Sr": "O at 2.31, O at 2.44, O at 2.48, O at 2.51, O at 2.53, O at 2.65, O at 2.70 Å", "atoms_with_most_spin": [{"atom": "In29", "spin": 0.03, "from_the_added_atom_angstrom": 5.0, "bonds": "O at 2.13, O at 2.15, O at 2.21, O at 2.23, O at 2.30 Å"}], "unpaired_electrons_tried_in_either_method": [1], "starts": {"HSE06": 2, "r²SCAN": 17}, "largest_force_ev_per_angstrom": 0.024, "relaxed_positions_of_atoms_that_moved_over_0.15_angstrom": {"Ga1": [2.43, 1.84, 10.12], "Ga2": [9.6, 5.31, 1.19], "Ga3": [8.28, 5.0, 3.65], "Ga6": [4.12, 1.05, 1.18], "Ga7": [6.43, 2.5, 2.7], "Ga12": [10.84, 9.09, 8.27], "Ga14": [10.84, 10.45, 5.24], "Ga15": [7.46, 3.07, 8.32], "In17": [0.09, 2.55, 3.1], "In18": [4.33, 4.41, 8.52], "In19": [1.69, 4.55, 0.16], "In21": [4.84, 1.14, 7.57], "In22": [2.57, 7.72, 7.84], "In23": [6.54, 4.52, 0.45], "In26": [9.64, 2.43, -0.3], "In27": [10.93, 1.24, 8.08], "In29": [9.03, 10.85, 2.8], "O31": [0.64, 1.46, 9.93], "O32": [7.18, 2.46, 6.38], "O37": [2.55, 5.66, 7.64], "O38": [7.72, 3.22, 10.27], "O39": [5.14, 3.42, 3.63], "O40": [0.38, 6.21, 1.08], "O41": [3.69, 1.19, 2.95], "O42": [0.07, 4.54, 9.62], "O44": [9.55, 10.21, 9.0], "O45": [1.75, 10.18, 4.21], "O49": [5.64, 2.75, 8.62], "O50": [10.45, 3.63, 1.3], "O52": [9.89, 1.27, 4.64], "O57": [10.01, 9.26, 4.0], "O59": [1.02, 2.88, 7.03], "O63": [2.83, 2.49, 0.76], "O64": [7.16, 1.01, 3.5], "O65": [8.94, 6.99, 5.47], "O66": [8.58, 0.67, 0.61], "O67": [9.15, 2.25, 8.41], "O68": [7.59, 3.89, 2.27], "O69": [2.91, 10.72, 0.53], "O72": [9.84, 4.22, 4.07], "O73": [6.1, 10.55, 6.81], "O74": [5.61, 2.38, 1.04], "O75": [10.87, 0.84, 2.12], "O76": [0.69, 7.98, 6.8], "O78": [10.37, 7.64, 9.48], "O79": [2.53, 3.65, 9.34], "O80": [3.31, 0.84, 8.86], "O81": [8.38, 5.8, 10.91], "O82": [0.63, 10.48, 6.9], "Zn92": [3.37, 3.16, 2.67], "Zn94": [7.38, 7.5, 1.86], "Zn96": [6.92, 1.47, 10.76], "Zn98": [5.98, 10.14, 3.27], "Zn99": [5.76, 3.45, 5.52], "Zn102": [7.59, 0.81, 5.47], "Sr105": [9.52, 3.42, 6.22]}}]}